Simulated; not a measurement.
{"formula": "Ga2SnTe4", "space_group": "Cccm", "property": "Bader charges", "method": {"name": "r²SCAN+rVV10, with Bader's analysis of the density", "program": "our DFT code", "known_error": "In our tests on over 100 crystals, our DFT code's and VASP's mean charges of an element differed by 0.01 e in the median, and by about 0.3 e at most, in perchlorates, where our DFT code's match a calculation with all the electrons."}, "notes": ["A Bader charge is not an oxidation state: in a salt it's usually smaller, and in an alloy it also counts how the atoms share the space.", "Our own script averages the atoms' charges, and gives any maximum of the density on a bond between two like atoms of a non-metal or metalloid to those atoms.", "The values leave out spin–orbit coupling.", "The remaining notes are on the crystal's structure and ground state.", "Without spin–orbit coupling, a narrow gap in r²SCAN+rVV10 of a compound of Sb, Te, Hg or Tl can be too wide as well as too narrow.", "With spin–orbit coupling a gap in r²SCAN+rVV10 is usually too narrow, so it needn't be nearer the real one than the gap without."], "values": {"mean_charges_e": {"Ga": 0.68, "Sn": 0.82, "Te": -0.55}, "mean_basin_volumes_Å3": {"Ga": 16.5, "Sn": 26.8, "Te": 38.6}}, "structure": {"cell": {"a": 6.729, "b": 11.336, "c": 11.363}, "sites": [["Ga", "8l", 0.0017, 0.26, 0], ["Sn", "4a", 0, 0, 0.25], ["Te", "8k", 0.25, 0.25, 0.1794], ["Te", "8l", 0.2345, 0.9284, 0]], "relaxed_in": "r²SCAN+rVV10", "starting_structure": "a calculated one from the Alexandria database"}, "ground_state": {"method": "r²SCAN+rVV10", "program": "our DFT code", "energy_above_hull_meV_per_atom": 43, "magnetic_order": "none"}, "run_times": {"this_property": ["Our DFT code, r²SCAN+rVV10 single point with Bader charges (14 atoms, 108 k-points): 14 s on 16 vCPUs (AMD EPYC)."]}}